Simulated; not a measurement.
{"formula": "AgBiCr2O8", "space_group": "I-4", "property": "surface energy and band edges", "of": {"face": "(1 1 2)", "terminations": ["O, with O at 0.78 Å, O at 0.92 Å and O at 1.48 Å beneath it as cut", "O, with O at 0.76 Å and O at 0.98 Å beneath it as cut"]}, "method": {"name": "r²SCAN on a slab, with HSE06 for the band edges that are marked so", "program": "dft", "known_error": "In our tests on ten faces, ionisation energies were on average 0.4 eV off in HSE06 and 0.8 in r²SCAN, and up to 1.1 and 1.7 too low (MgO), and seven faces' affinities 0.3 and 0.4 eV off on average, and up to 0.9 and 1.2; the surface energy is untested."}, "notes": ["The cut isn't flat, but goes round some atoms.", "The cut breaks 8.2 Ag–O (2.49 to 2.50 Å) and 8.2 Bi–O (2.45 to 2.46 Å) bonds per nm², for the two new faces together.", "The slab's two sides differ, so its energy and stress are their means, and any pair of numbers is in the order of the terminations.", "The slab is bare and stoichiometric. A learned potential (PET-OMat) chose its cut and starting positions, from which r²SCAN relaxed it, with its middle held. A reconstruction may have been missed.", "The remaining notes are on the crystal's structure and ground state.", "The gap in r²SCAN is typically 20 to 30% too narrow, by our tests.", "With spin–orbit coupling a gap in r²SCAN is usually too narrow, so it needn't be nearer the real one than the gap without."], "values": {"mean_surface_energy_J_per_m2": 0.33, "ionisation_energy_eV": [7.29, 7.12], "electron_affinity_eV": [5.73, 5.56], "ionisation_energy_hse06_eV": [8.0, 7.84], "electron_affinity_hse06_eV": [5.46, 5.3], "mean_tensile_surface_stress_averaged_over_directions_N_per_m": 0.1, "outer_atoms_move_out_from_slab_middle_A": [{"O": -0.07}, {"O": -0.03}]}, "structure": {"cell": {"a": 5.069, "c": 11.626}, "sites": [["Ag", "2a", 0, 0, 0], ["Bi", "2c", 0, 0.5, 0.25], ["Cr", "2b", 0, 0, 0.5], ["Cr", "2d", 0, 0.5, 0.75], ["O", "8g", 0.1232, 0.2398, 0.4201], ["O", "8g", 0.1295, 0.7435, 0.8259]], "relaxed_in": "r²SCAN", "starting_structure": "a measured one from the Crystallography Open Database", "slab": {"atoms": 72, "thickness_A": 18.3, "surface_cell": {"a": 6.83, "b": 7.17, "gamma": 90.0}}}, "ground_state": {"method": "r²SCAN", "program": "dft", "energy_above_hull_meV_per_atom": 0, "magnetic_order": "none"}, "notes_on_the_results": {"notes": ["The values leave out spin–orbit coupling, which takes the crystal's gap from 1.56 to 1.35 eV, and can move both band edges."]}, "run_times": {"this_property": ["The learned potential PET-OMat, first guess at the structure, which DFT may not use (12 atoms): 11 s on 4 vCPUs (AMD EPYC).", "The learned potential PET-OMat, screening and relaxations of candidate slabs, 5 runs (at most 128 atoms): from 95 s (1 face) to 14 min (13 faces) on 16 vCPUs, summing to 25 min.", "r²SCAN single point, 16 runs: from 25 s (48 atoms, 9 k-points, cell with vacuum) to 6.3 min (96 atoms, 48 k-points, cell with vacuum) on 16 vCPUs (AMD EPYC), summing to 27 min.", "r²SCAN single point, 7 runs: from 11 s (12 atoms, 63 k-points) to 58 s (36 atoms, 16 k-points, cell with vacuum) on 4 vCPUs (AMD EPYC), summing to 2.9 min.", "r²SCAN relaxation in a fixed cell, 2 runs (9 k-points, cell with vacuum): 51 s (48 atoms, 6 steps) and 1.7 min (72 atoms, 8 steps) on 16 vCPUs (AMD EPYC).", "r²SCAN single point with band energies (72 atoms, 9 k-points, bands at 20 k-points, cell with vacuum): 77 s on 16 vCPUs (AMD EPYC).", "r²SCAN single point with band energies, 2 runs (12 atoms, bands at 1 k-point): 9 s (75 k-points) and 9 s (4×4×4 k-mesh) on 4 vCPUs (AMD EPYC).", "HSE06 single point with band energies (12 atoms, 75 k-points, bands at 5 k-points): 26 s on 16 vCPUs (AMD EPYC).", "HSE06 single point (48 atoms, 4 k-points, cell with vacuum): 13 min on 16 vCPUs (AMD EPYC).", "Together these used 19 vCPU-hours.", "These runs were for 6 cuts of its faces together."]}}